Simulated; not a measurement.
{"formula": "SrCu(SeO4)2", "space_group": "P-1", "property": "band gap", "method": {"name": "HSE06, without phonons or spin–orbit coupling", "program": "dft", "known_error": "In our tests on nine magnetic oxides of copper, HSE06's gap was always wider than the measured one, by 1.4 eV on average."}, "notes": ["Whether the gap is direct is judged in the zone of the magnetic cell, which is twice as large as the crystal's primitive cell and folds its bands.", "Excitations within a partly filled d shell can absorb light far below this gap.", "The remaining notes are on the crystal's structure and ground state.", "r²SCAN can choose the wrong magnetic order, or give one to a crystal that really has none."], "caution": "The crystal's structure or ground state is in some doubt; see the notes after the results.", "structure": {"cell": {"a": 4.877, "b": 4.908, "c": 7.768, "alpha": 75.76, "beta": 71.83, "gamma": 61.83}, "sites": [["Sr", "1a", 0, 0, 0], ["Cu", "1h", 0.5, 0.5, 0.5], ["Se", "2i", 0.2239, 0.2593, 0.2661], ["O", "2i", 0.121, 0.4463, 0.6602], ["O", "2i", 0.2011, 0.9265, 0.3131], ["O", "2i", 0.3082, 0.3331, 0.0416], ["O", "2i", 0.4719, 0.7583, 0.6706]], "relaxed_in": "r²SCAN", "starting_structure": "a calculated one from the Alexandria database"}, "values": {"band_gap_eV": 4.19, "gap_type": "indirect", "least_direct_gap_eV": 4.23, "sizes_of_the_largest_moments_within_atomic_spheres_μB": {"Cu": 0.8}}, "ground_state": {"method": "r²SCAN", "program": "dft", "energy_above_hull_meV_per_atom": 65, "band_gap_eV": 1.34, "magnetic_order": "antiferromagnetic", "kind_of_order_is_decided_in_this_method": false}, "notes_on_the_results": {"notes": ["The remaining notes are on the crystal's structure and ground state.", "The crystal's relaxation began in space group R-3 with 12 atoms in the primitive cell, and didn't keep that symmetry.", "The magnetic order is undecided, since the lowest states are too close to rank with confidence."]}, "run_times": {"this_property": ["HSE06 single point with band energies (24 atoms, 30 k-points, bands at 8 k-points, spin-polarised): 83 s on 16 vCPUs (AMD EPYC)."]}}